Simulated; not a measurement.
{"formula": "ScNbO4", "space_group": "P2/c", "property": "lattice thermal conductivity", "of": {"temperature_K": 300}, "method": {"name": "the phonons' Boltzmann equation with three-phonon, four-phonon and isotope scattering, and wave-like tunnelling between branches, on forces from r²SCAN", "program": "The DFT code, phono3py 4.13 and FourPhonon 1.3, with our own scripts for the force constants", "known_error": "In our test of r²SCAN near 300 K on 44 crystals that are bonded in three dimensions, it lay typically 13% above single crystals' measured values and 50% above polycrystals', and one in ten was off by a factor of 2."}, "notes": ["The crystal is taken as perfectly ordered, and any mixing of its elements on one kind of site, as in a solid solution, would usually lower the conductivity, and greatly if their masses differ widely.", "The conductivity is a mean over directions, for the perfect lattice as it is at 0 K, whether or not that survives to this temperature.", "The force constants were fitted to the forces in 118 randomly displaced supercells, with Born charges found by perturbation theory with r²SCAN.", "The strongest bonds set the cubic forces' share, which says little of a loosely held atom.", "The carriers' medians are weighted by the heat that each mode carries, and that of the free path needn't be the product of the other two. These medians follow whichever modes still carry the heat, so more scattering can raise them.", "Branches are counted from the lowest at each wavevector.", "The phonons' mesh has 729 wavevectors, and a listed mode's share of the heat is that of all its equivalent wavevectors together. The modes nearest Γ also stand for the longer waves that the mesh misses, so their shares, and those of the lowest frequencies, depend on the mesh.", "Tunnelling between branches is in the conductivity, and is left out of the shares of the heat and of the medians. Tunnelling isn't calculated again for any figure in grains, with one isotope or without four-phonon scattering.", "The grains' walls are taken to scatter every phonon.", "Wavevectors q are in the reciprocal axes of the conventional cell.", "The remaining notes are on the crystal's structure and ground state.", "In a wide-gap oxide of Ti, V, Nb, Ta, Mo or W, the gap in r²SCAN is typically 0 to 15% below the measured edge of absorption, by our tests."], "values": {"conductivity_W_per_m_K": 8.3, "conductivity_by_axis_W_per_m_K": {"a": 8.8, "b": 5.7, "c": 10}, "isotopically_pure_conductivity_W_per_m_K": 8.3, "conductivity_in_100_nm_grains_W_per_m_K": 6.0, "lattice_thermal_diffusivity_mm2_per_s": 3.1, "isochoric_heat_capacity_MJ_per_m3_K": 2.67, "heat_carriers": {"median_free_path_nm": 23, "median_speed_km_per_s": 3.5, "median_lifetime_ps": 5.9, "percent_of_heat_capacity_that_carries_half_the_heat": 1.4}, "frequency_below_which_heat_is_carried_cm-1": {"50%": 89, "90%": 276}, "percent_of_heat_by_frequency_cm-1": {"0 to 50": 21, "50 to 100": 35, "100 to 150": 15, "150 to 200": 10, "200 to 250": 6, "250 to 300": 4, "300 to 350": 3, "350 to 400": 1, "over 400": 4}, "percent_of_heat_by_branch": {"1": 20, "2": 27, "3": 22, "4": 4, "5": 3, "6": 3, "7 to 36": 21}, "modes_that_carry_the_most_heat": [{"branch": 3, "at": "q = (1/9, 0, 0)", "equivalent_wavevectors": 2, "frequency_cm-1": 60, "speed_km_per_s": 7.6, "lifetime_ps": 28, "percent_of_heat": 3.4}, {"branch": 3, "at": "q = (0, 0, 1/9)", "equivalent_wavevectors": 2, "frequency_cm-1": 58, "speed_km_per_s": 7.7, "lifetime_ps": 24, "percent_of_heat": 2.8}, {"branch": 2, "at": "q = (1/9, 1/9, 0)", "equivalent_wavevectors": 4, "frequency_cm-1": 42, "speed_km_per_s": 4.7, "lifetime_ps": 31, "percent_of_heat": 2.3}, {"branch": 2, "at": "q = (0, 0, 1/9)", "equivalent_wavevectors": 2, "frequency_cm-1": 32, "speed_km_per_s": 4.4, "lifetime_ps": 57, "percent_of_heat": 2.2}, {"branch": 3, "at": "q = (0, 1/9, 0)", "equivalent_wavevectors": 2, "frequency_cm-1": 46, "speed_km_per_s": 6.9, "lifetime_ps": 24, "percent_of_heat": 2.0}, {"branch": 2, "at": "q = (1/9, 0, 0)", "equivalent_wavevectors": 2, "frequency_cm-1": 34, "speed_km_per_s": 4.4, "lifetime_ps": 46, "percent_of_heat": 1.9}, {"branch": 3, "at": "q = (0, 1/9, 1/9)", "equivalent_wavevectors": 4, "frequency_cm-1": 69, "speed_km_per_s": 6.8, "lifetime_ps": 11, "percent_of_heat": 1.6}, {"branch": 2, "at": "q = (0, 1/9, 1/9)", "equivalent_wavevectors": 4, "frequency_cm-1": 44, "speed_km_per_s": 4.6, "lifetime_ps": 22, "percent_of_heat": 1.5}], "heat_capacity_weighted_anharmonic_linewidth_percent_of_frequency": 1.9, "cubic_forces_at_classical_thermal_displacements_percent_of_harmonic": 15, "four_phonon_percent_of_heat_carrying_phonons_scattering": 4, "tunnelling_percent_of_conductivity": 6}, "structure": {"cell": {"a": 4.822, "b": 5.688, "c": 5.092, "beta": 91.07}, "sites": [["Sc", "2e", 0, 0.1824, 0.25], ["Nb", "2f", 0.5, 0.6839, 0.25], ["O", "4g", 0.2361, 0.1144, 0.5927], ["O", "4g", 0.2815, 0.3938, 0.0622]], "relaxed_in": "r²SCAN", "starting_structure": "a calculated one from the Materials Project"}, "ground_state": {"method": "r²SCAN", "program": "dft", "energy_above_hull_meV_per_atom": 0, "magnetic_order": "none"}, "notes_on_the_results": {"notes": ["The conductivity would be 4% higher without four-phonon scattering, and unchanged in the relaxation-time approximation.", "Our own correction for the longest sound waves, which phono3py's mesh samples poorly, gives 12% of the conductivity.", "A separate calculation of its harmonic spectrum, by frozen waves, found no imaginary mode at its own wavevectors."]}, "run_times": {"this_property": ["Drawing of randomly displaced supercells: 3 s on 4 vCPUs (Intel Xeon).", "r²SCAN single point, 36 runs: from 10 s (60 atoms, 2×2×2 k-mesh) to 25 s (60 atoms, 9 k-points) on 16 vCPUs, summing to 8.5 min.", "r²SCAN single point, 86 runs: from 9 s (36 atoms, 2×2×2 k-mesh) to 72 s (60 atoms, 6 k-points) on 4 vCPUs, summing to 30 min.", "r²SCAN DFPT permittivity and Born charges with their ground state (12 atoms, 72 k-points, 288-point k-mesh for the field's response in a reduced basis): 62 s on 16 vCPUs (AMD EPYC).", "phono3py and FourPhonon, phonon Boltzmann transport with three-phonon scattering and randomly sampled four-phonon processes, after a fit of force constants to given forces (12 atoms, 729 three-phonon q-points): 7.0 min on 16 vCPUs (AMD EPYC).", "Together these used 6.4 vCPU-hours."]}}